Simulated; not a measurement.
{"formula": "Pd5GaSb", "space_group": "P4/mmm", "property": "Mössbauer parameters", "of": {"nucleus": "121Sb"}, "method": {"name": "r²SCAN", "program": "dft", "known_error": "In our tests its isomer shifts missed 16 measured ones by 0.5 mm/s on average, and its quadrupole couplings missed 83 measured ones of various elements, three of them Sb's, by 10% in the median."}, "notes": ["The parameters are for atoms at rest. Velocities are for the γ ray of 37.13 keV. The coupling is eQVzz, for the ground level's tabulated quadrupole moment Q of −543 mb (Stone, IAEA, INDC(NDS)-0833, 2021).", "The isomer shift is against InSb, from the density at the nucleus by a straight line that is fitted to the measured shifts of 16 sites. In our tests that line put InSb itself at +0.47 mm/s, and not at zero. How well it ranks similar crystals hasn't been tested.", "Spin–orbit coupling is left out, which can move the gradients at and beside Sb. In our tests it moved some heavy elements' by next to nothing, and Bi's in Bi₂Se₃ by over half."], "structure": {"cell": {"a": 3.995, "c": 7.243}, "sites": [["Pd", "1a", 0, 0, 0], ["Pd", "4i", 0, 0.5, 0.2573], ["Ga", "1c", 0.5, 0.5, 0], ["Sb", "1b", 0, 0, 0.5]], "relaxed_in": "r²SCAN", "starting_structure": "a calculated one from the Open Quantum Materials Database"}, "values": {"sites": {"Sb": {"isomer_shift_mm_per_s": 1.97, "quadrupole_coupling_mm_per_s": 3.27, "Vzz_1e21_V_per_m2": -7.46, "asymmetry": 0, "Vzz_axis": "along c"}}}, "ground_state": {"method": "r²SCAN", "program": "dft", "energy_above_hull_meV_per_atom": 28, "magnetic_order": "none"}, "notes_on_the_results": {"notes": ["By Löwdin's projections, Sb's valence shell holds 1.52 s and 3.36 p electrons, of which the p orbital along the axis of Vzz holds 1.17 electrons, and the two across it 1.09 each on average. These counts move charge from anions to cations, so they compare only between sites with like neighbours, and to about 0.03 electron. In our tests an imbalance of under 0.2 electron followed the gradient poorly. In a few test crystals an s electron was worth about −19 mm/s of shift, and a p electron +1."]}, "run_times": {"this_property": ["r²SCAN single point with electric field gradients (7 atoms, 3,388 k-points): 12 s on 16 vCPUs (AMD EPYC).", "r²SCAN single point with electric field gradients (7 atoms, 1,536 k-points): 24 s on 4 vCPUs (AMD EPYC).", "r²SCAN single point (7 atoms, 810 k-points): 19 s on 4 vCPUs (AMD EPYC).", "Together these used 6.1 vCPU-minutes."]}}